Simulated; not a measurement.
{"material": "amorphous Ge₂₈As₂₂Se₃₆Te₁₄", "family": "selector and phase-change alloys", "design": {"base": "Se", "second": "As", "second_percent": 22, "third": "Ge", "third_percent": 28, "fourth": "Te", "fourth_percent": 14}, "nominal_atomic_percent": {"As": 22.0, "Ge": 28.0, "Se": 36.0, "Te": 14.0}, "method": "A learned potential (a NEP) cooled 6 melts of about 100 atoms (starting temperature 1200 K) at 0.7 K/ps, under 0.3 GPa, and another, PET-MAD, annealed them. r²SCAN+rVV10 then relaxed each glass's atoms and volume at 0 K. The melts were cooled under a load, which was chosen to bring six trial glasses near their measured densities. So fast a quench leaves more disorder than a real glass has, and the composition may really crystallise or unmix. VASP then calculated the cells in r²SCAN+rVV10 at one k-point, without spin. A cell counts as relaxed if no force is over 0.15 eV/Å. A learned potential proposes how the ions follow a strain or a field, and directions in which it slides are pinned. That can leave one cell's modulus a fifth too high. The moduli are Voigt's averages, an upper bound. Neighbours are counted within 0.4 Å of the sum of their covalent radii but not across four-membered rings, and their means are over the atoms. The mean bond length averages each kind of bond's median. The formation energy is from the elements' crystals and molecules, whose runs had their own cutoff and k-meshes, with no correction. The electrons' responses are plain r²SCAN's. The spectrum is of independent electrons on a finer mesh, with the empty bands raised by HSE06's shift. Tauc's line is fitted where α is 100,000 to 400,000 per cm. The index is at 1550 nm, from that spectrum alone. The index leaves out the defects' absorption, below the Tauc gap or under 0.25 eV in r²SCAN. A nearly gapless cell's index can be a fifth from the others'.", "check_against_measurements": {"summary": "Against measurements on chalcogenide films and glasses, this method's mean error, and its root-mean-square error in a change, were: density 3% low and 4% (32 cases, and 1 with no value); Young's modulus 14% low and 20% (32 cases); index 7% high and 11% (18 cases); dielectric constant κ 4% high and 24% (8 cases, and 2 with no value); Tauc gap 22% low and 29% (27 cases). Over amorphous materials of all sorts, they were 1% high and 2% for 50 bond lengths, and 1% high and 13% for 53 coordination numbers. Between like materials the Tauc gap did no better than predicting no change. There were too few cases to judge dielectric constant κ. No formation energy or thermal conductivity was compared.", "properties": {"density": {"bar": "met", "least_change_taken_as_resolved": "10%"}, "Young's modulus": {"bar": "missed, with an error in a change of 20%, against a bar of 13% and 44% for predicting no change", "least_change_taken_as_resolved": "22%"}, "refractive index": {"bar": "missed, with an error in a change of 11%, against a bar of 3.5% and 22% for predicting no change", "least_change_taken_as_resolved": "13%"}, "mean bond length": {"bar": "missed, with an error in a change of 2.7% among films, against a bar of 2% and 22% for predicting no change", "least_change_taken_as_resolved": "4%"}, "mean coordination number": {"bar": "missed, with an error in a change of 13% (15% among films), against a bar of 10% and 69% for predicting no change", "least_change_taken_as_resolved": "17%"}}, "failed": {"Tauc gap, between like materials": "an error in a change of 29%, against a bar of 9% and 24% for predicting no change"}}, "remarks": ["Tauc's line is fitted to the cells' mean r²SCAN spectrum of independent electrons, raised by that much, where α is 100,000 to 400,000 cm⁻¹."], "density_g_per_cm3": {"mean": 4.686, "standard_error": 0.041, "cells": 6}, "youngs_modulus_gpa": {"mean": 23.112, "standard_error": 1.483, "cells": 6}, "refractive_index": {"mean": 3.244, "standard_error": 0.025, "cells": 4}, "static_dielectric_constant": {"mean": 13.843, "standard_error": 0.48, "cells": 4}, "tauc_gap_ev": {"mean": 1.026, "standard_error": 0.036, "cells": 4}, "mean_coordination": {"mean": 2.773, "standard_error": 0.011, "cells": 6}, "mean_bond_length_angstrom": {"mean": 2.474, "standard_error": 0.002, "cells": 6}, "formation_energy_ev_per_atom": {"mean": -0.058, "standard_error": 0.004, "cells": 6}, "reuss_lower_bound_on_youngs_modulus_gpa": 21.178, "neighbours": {"As": {"As": {"number": 1.167, "median_distance_angstrom": 2.489}, "Ge": {"number": 0.818, "median_distance_angstrom": 2.486}, "Se": {"number": 0.591, "median_distance_angstrom": 2.417}, "Te": {"number": 0.432, "median_distance_angstrom": 2.642}}, "Ge": {"As": {"number": 0.643, "median_distance_angstrom": 2.486}, "Ge": {"number": 0.298, "median_distance_angstrom": 2.536}, "Se": {"number": 2.179, "median_distance_angstrom": 2.395}, "Te": {"number": 0.69, "median_distance_angstrom": 2.634}}, "Se": {"As": {"number": 0.361, "median_distance_angstrom": 2.417}, "Ge": {"number": 1.694, "median_distance_angstrom": 2.395}}, "Te": {"As": {"number": 0.679, "median_distance_angstrom": 2.642}, "Ge": {"number": 1.381, "median_distance_angstrom": 2.634}, "Se": {"number": 0.036, "median_distance_angstrom": 2.608}, "Te": {"number": 0.048, "median_distance_angstrom": 2.84}}}, "spectrum": {"note": "Near and below the gap it includes the defect states that so fast a quench leaves.", "photon_energy_ev": [0.5, 1.0, 1.5, 2.0, 2.5, 3.0, 3.5, 4.0], "epsilon_2": [0.0, 0.148, 2.293, 5.532, 7.902, 9.311, 9.873, 10.44]}, "notes_on_the_results": {"remarks": ["HSE06's highest filled and lowest empty levels at Γ, which may be a defect's, lie 1.01, 1.19, 0.95, 1.28 eV apart in the cells. It puts the six levels on each side of the gap 0.42 eV further apart, on average, than r²SCAN does.", "The cells' own indices are 3.304, 3.223, 3.188, 3.260, and those cells' mean density is 4.735 g/cm³."]}, "run_times": ["melt and quench on a learned NEP in LAMMPS, and an anneal on PET-MAD-S 1.6, 6 runs (100 atoms): 1,270 to 1,342 s each on 4 vCPUs (AMD EPYC).", "r²SCAN+rVV10 relaxation in VASP, 6 runs (100 atoms): 810 to 2,263 s each on 16 vCPUs (AMD EPYC).", "r²SCAN response to a field in VASP, 4 runs (100 atoms): 1,163 to 3,202 s each on 16 vCPUs (AMD EPYC, Intel Xeon).", "r²SCAN+rVV10 force constants in VASP, 4 runs (100 atoms): 345 to 596 s each on 16 vCPUs (AMD EPYC, Intel Xeon).", "r²SCAN+rVV10 elastic constants in VASP, 6 runs (100 atoms): 570 to 1,208 s each on 16 vCPUs (AMD EPYC, Intel Xeon).", "HSE06 levels in VASP, 4 runs (100 atoms): 170 to 384 s each on 16 vCPUs (AMD EPYC, Intel Xeon).", "r²SCAN optical spectrum in VASP, 4 runs (100 atoms): 355 to 652 s each on 16 vCPUs (AMD EPYC, Intel Xeon)."]}